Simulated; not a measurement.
{"property": "XPS core-level shifts at a defect", "host": "hexagonal La₂O₃", "formula": "La2O3", "space_group": "P-3m1", "defect": "Sr on a site of La next to a vacancy of O", "symbol": "Sr_La–v_O(+1)", "charge": 1, "series": ["Core-level shifts of Sr in hexagonal La₂O₃", "Core-level shifts of the host's atoms around a guest on a site of La next to a vacancy of O in hexagonal La₂O₃"], "method": "Every value is calculated by DFT, and not measured, in the plane-wave PAW program VASP 6.6.1. The cell has 120 sites, on a lattice from r²SCAN in our DFT code, with one mean-value k-point, a cutoff of 410 eV and the PAW files La, O and Sr_sv. The start is the lowest state of this charge in an earlier search of many sites, shapes and spins, in r²SCAN and HSE06. Its relaxation is in the meta-GGA r²SCAN, as a closed shell. That state's bonds, charges and core levels are used to choose at most three atoms, within 5.5 Å of the defect. On that structure, r²SCAN, the screened hybrid HSE06 and the GGA PBEsol give each one's binding energy as the difference of two total energies (ΔSCF), without and with a whole core hole. Its electron leaves the cell, the valence electrons relax, and the atoms and the other core electrons are held. The hole has no spin, and there is no spin–orbit coupling. Such an energy holds a constant of the PAW file, so only its shift is given, from a reference in the same supercell. Our own code aligns each cell with the perfect one by its far atoms' core levels, and takes out the potential of a charged defect's images, as Kumagai and Oba's point charges (Phys. Rev. B 89, 195205) in the crystal's calculated static permittivity. Bader charges are from critic2, with the smooth valence density summed in the whole density's basins, so they can differ from all-electron ones. The warm-ups start from neutral atoms' density, which in a charged cell draws a harmless warning from VASP's mixer (BRMIX).", "definitions": "A positive shift is to a higher binding energy. It's that between two peaks of one sample, with one Fermi level, in the limit of few defects. A defect that moves the Fermi level also moves all the peaks together, which isn't counted. A charged defect's own potential is counted, with no screening by free carriers or by a nearby defect of the other sign. The initial-state part is from the Kohn–Sham core level in the ground state, and the screening part is the rest, which is negative where the electrons screen the hole better than at the reference. The final state is the one that an SCF with a closed shell reached, and there are no satellites, widths or intensities. Few atoms lie beside a dilute defect, so a shift doesn't show that its peak could be seen. A small v is a vacancy.", "lab_check": "This method missed its lab check, whose mark was a mean miss of 25%. On 36 shifts of a host's atom with one or two known bonds changed, r²SCAN's mean miss was 0.63 eV, or 56% of the measured shifts' mean size (59% in HSE06 and 52% in PBEsol). Of the 34 that were measured at 0.3 eV or more, it gave 33 the right sign and 1 almost no shift, but it gave the smaller shift of Si–H in silicon the wrong sign. All are lines of O, C, Si, Ge or As, so no metal's line was checked, and none was measured at a lone defect in a bulk crystal. They are of the same bond at a surface, at an interface or in a film, where its strain, screening and charge differ. Our shift was too large in 13 of the 14 where our defect was charged (mostly O–H), and too small in 15 of the 22 where it was neutral. On 6 shifts between two forms of a guest, mostly in heavily doped or implanted samples, r²SCAN's mean miss was 2.55 eV (89%), with every sign right. Most of that miss is from two shifts in SiO₂ between forms of opposite charge, which it made about 2.5 times too large.", "known_error": "In our tests in r²SCAN, a cell about twice as large moved 35 shifts at 16 charged defects by a mean 0.02 eV (1.5% of their mean size) and at most 0.08, and 12 shifts at 6 neutral ones by a mean 0.04 eV (6%) and at most 0.15, at a deep defect in silicon. A cutoff of 600 eV with harder PAW files for the light elements moved 20 shifts by a mean 0.01 eV (0.7%). Like atoms' core levels in the perfect cells differ by up to 0.04 eV, and mostly by under 0.01, so a shift of under 0.1 eV means little. Searching 61 defects again, with three times the random moves, found a lower state at 7 of their 183 stable charges (4%).", "lines": [{"line": "Sr 3d", "atom": "Sr1", "which": "the defect's own Sr", "neighbours_in_r²SCAN": "6 O at 2.44 to 2.68 Å", "Bader_charge_in_r²SCAN_e": 1.56, "against": "the line of Sr_La(-1) in the same crystal", "shift_eV": {"r²SCAN": 0.21, "HSE06": 0.23, "PBEsol": 0.2}, "agreement_between_methods": "The three methods agree on the sign. They span 0.03 eV, or 14% of their mean size.", "parts_in_r²SCAN_eV": {"initial_state": 0.22, "screening": -0.01}, "alignment_and_images_included_in_r²SCAN_eV": 0.16, "reference_sites_in_r²SCAN": [{"neighbours": "7 O at 2.44 to 2.85 Å", "Bader_charge_e": 1.57}]}, {"line": "O 1s", "atom": "O9", "which": "the O whose bonds the defect changes most, or one of several such, which is on or near a site of its own, 2.7 Å from the nearest part of the defect", "neighbours_in_r²SCAN": "5 La at 2.63 to 2.78 Å and 1 Sr at 2.68 Å", "Bader_charge_in_r²SCAN_e": -1.44, "against": "the line of O on the same kind of site in the perfect crystal", "shift_eV": {"r²SCAN": -0.01, "HSE06": -0.02, "PBEsol": -0.01}, "shift_from_the_mean_line_of_all_its_sites_eV": {"r²SCAN": -0.27, "HSE06": -0.28, "PBEsol": -0.26}, "agreement_between_methods": "The three methods agree that it's within 0.1 eV of zero. They span 0.01 eV.", "parts_in_r²SCAN_eV": {"initial_state": -0.05, "screening": 0.04}, "alignment_and_images_included_in_r²SCAN_eV": -0.05, "reference_sites_in_r²SCAN": [{"is_this_atom's": true, "share": 0.33, "neighbours": "6 La at 2.73 Å", "Bader_charge_e": -1.44, "shift_from_the_mean_eV": -0.26}, {"share": 0.67, "neighbours": "4 La at 2.37 to 2.45 Å", "Bader_charge_e": -1.36, "shift_from_the_mean_eV": 0.13}]}, {"line": "O 1s", "atom": "O21", "which": "of the O at and around the defect, the one with the largest initial-state shift, which is on or near a site of its own, 5.0 Å from the nearest part of the defect", "neighbours_in_r²SCAN": "6 La at 2.51 to 2.83 Å", "Bader_charge_in_r²SCAN_e": -1.42, "against": "the line of O on the same kind of site in the perfect crystal", "shift_eV": {"r²SCAN": 0.25, "HSE06": 0.26, "PBEsol": 0.24}, "shift_from_the_mean_line_of_all_its_sites_eV": {"r²SCAN": -0.01, "HSE06": 0.0, "PBEsol": -0.01}, "agreement_between_methods": "The three methods agree on the sign. They span 0.02 eV, or 8% of their mean size.", "parts_in_r²SCAN_eV": {"initial_state": 0.23, "screening": 0.02}, "alignment_and_images_included_in_r²SCAN_eV": -0.07, "reference_sites_in_r²SCAN": [{"is_this_atom's": true, "share": 0.33, "neighbours": "6 La at 2.73 Å", "Bader_charge_e": -1.44, "shift_from_the_mean_eV": -0.26}, {"share": 0.67, "neighbours": "4 La at 2.37 to 2.45 Å", "Bader_charge_e": -1.36, "shift_from_the_mean_eV": 0.13}]}], "structure_in_r²SCAN": {"shape": "One Sr lies on a 7-fold site of La, with 6 O at 2.44 to 2.68 Å. A 4-fold site of O is empty, 2.73 Å from the Sr. The empty site of O is of kind 2 of 2, which has 4 La at 2.37 to 2.45 Å in the perfect crystal.", "largest_force_eV_per_Å": 0.02, "triplet_above_the_closed_shell_at_this_structure_and_k_point_eV": 3.93, "nearest_and_most_shifted_atoms": {"columns": "atom, x, y and z (Å from the defect's middle), Bader charge (e), and initial-state shift (eV; La 3d, O 1s and Sr 3d) from its own site in the perfect crystal, or for one of the defect's own atoms from its reference", "rows": ["Sr1 0.000 -0.006 1.364 +1.56 +0.22", "O2 0.001 -2.181 0.253 -1.39 -0.04", "O3 -1.880 1.086 0.250 -1.39 -0.05", "O4 1.881 1.085 0.250 -1.39 -0.05", "La5 2.082 1.202 -2.101 +2.05 +0.04", "La6 -2.083 1.202 -2.101 +2.05 +0.03", "La7 0.001 -2.408 -2.098 +2.05 +0.04", "O8 0.001 2.341 2.648 -1.45 -0.05", "O9 -2.051 -1.183 2.632 -1.44 -0.05", "O10 2.051 -1.184 2.633 -1.44 -0.05", "O11 0.000 2.036 -3.327 -1.44 +0.21", "O12 -1.770 -1.025 -3.327 -1.44 +0.21", "O13 1.771 -1.026 -3.329 -1.44 +0.21", "O14 0.000 -0.043 4.753 -1.37 +0.08", "La15 1.976 1.128 4.126 +2.08 +0.03", "La16 -1.978 1.129 4.126 +2.08 +0.03", "La17 1.953 3.348 1.054 +2.09 +0.11", "La18 0.000 4.532 -2.014 +2.08 +0.11", "O19 -3.901 2.257 -3.474 -1.42 +0.23", "O20 3.902 2.256 -3.474 -1.42 +0.23", "O21 0.001 -4.512 -3.464 -1.42 +0.23"]}, "references": {"Sr_La(-1)": "One Sr lies on a 7-fold site of La, with 7 O at 2.44 to 2.85 Å."}, "primitive_cell_Å": ["3.9352 0.0000 0.0000", "-1.9676 3.4080 0.0000", "0.0000 0.0000 6.1270"], "supercell_matrix": [[2, 4, 0], [2, -2, 0], [-1, -2, -2]], "nearest_image_Å": 13.6}, "run_times": ["r²SCAN relaxation in VASP, with core levels and a triplet's single point, 2 runs (119 to 120 atoms): 1,840 to 5,527 s each on 16 vCPUs (AMD EPYC).", "r²SCAN relaxation of the perfect cell in VASP, with core levels (120 atoms): 1,021 s on 16 vCPUs (AMD EPYC).", "r²SCAN single point in VASP, and its Bader charges in critic2, 3 runs (119 to 120 atoms): 481 to 942 s each on 16 vCPUs (AMD EPYC).", "r²SCAN single points without a core hole and with each, in VASP, from a semilocal warm-up, 3 runs (119 to 120 atoms): 1,862 to 4,081 s each on 16 vCPUs (AMD EPYC).", "HSE06 single point without a core hole, in VASP, from a semilocal warm-up, 3 runs (119 to 120 atoms): 1,659 to 1,800 s each on 16 vCPUs (AMD EPYC, Intel Xeon).", "HSE06 single point with a core hole, in VASP, from a semilocal warm-up, 6 runs (119 to 120 atoms): 1,027 to 2,911 s each on 16 vCPUs (AMD EPYC, Intel Xeon).", "PBEsol single points without a core hole and with each, in VASP, from a semilocal warm-up, 3 runs (119 to 120 atoms): 449 to 1,007 s each on 16 vCPUs (AMD EPYC).", "PBEsol single point without a core hole, in VASP, from a semilocal warm-up (120 atoms): 292 s on 16 vCPUs (AMD EPYC)."]}